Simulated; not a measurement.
{"material": "amorphous SiO₂/largely crystalline HfO₂ with an oxide layer of 75% Sn and 25% Ga", "family": "dipole layers between amorphous silica and largely crystalline hafnia", "design": {"dopant": "Sn", "codopant": "Ga", "share": 25}, "added_cations_1e14_per_cm2": {"Ga": 1.81, "Sn": 5.44}, "method": "Learned potentials made this structure. NEP89 quenched the two films, and PET-MAD relaxed them, and then, with every mass set to 25 u, melted the middle of the stack at 5000 K, held it at 3200 K for 4.5 ps, cooled it to 1400 K in 9 ps and then to 100 K, and relaxed it. r²SCAN at 500 eV (PAW, Γ point, dipole correction) then relaxed it for up to 12 steps, towards 0.12 eV/Å. Atoms tagged 0 stayed where the potentials put them, and those tagged 2 moved as one body. The undoped stacks' and crystalline oxides' values were calculated beforehand in the DFT code, with the same PAW files. A threshold shift is the vacuum step of a blank, which is the same stack with a layer of HfO₂, less this stack's.", "check_against_measurements": "This method missed its check: for six elements, differences between mean shifts were 0.32 V off, where 0.25 was allowed and predicting no change gives 0.44. That supports a large change's direction, and not its size. The other quantities are unchecked. No measured shift was compared for Ga. No measured shift was compared for Sn.", "limits": "There is no silicon channel, gate metal or fixed charge, and the layer was put at the interface by hand. The potentials have no explicit long-range electrostatics. PET-MAD's energies favour large dipoles more than r²SCAN's do, so it probably exaggerates differences between layers. The slab's free faces can set its gap. The melt's height is fixed by an assumed volume for each oxide, which the added thickness mostly repeats.", "note": "This is one small glass. Its step scatters from glass to glass by 0.6 to 1.2 V, depending on the layer, so only the mean of many is a prediction. A state's shares are as the DFT code divides it among the atoms, and another division would give other shares.", "zero_of_the_shifts": "The blank only adds HfO₂ to HfO₂, which should shift nothing, yet its vacuum step lies 0.26 ± 0.05 V from that of the stack with no layer, for an unknown cause. So the zero of these shifts is unsure by about that much, and those from the blank were mostly more negative than the measured ones.", "threshold_shift_of_all_cells_V": {"mean": 0.114, "standard_error": 0.069, "cells": 120, "mean_from_the_stack_with_no_layer": 0.375}, "r2SCAN": {"vacuum_step_hafnia_less_silica_eV": -1.432, "slab_gap_eV": 3.116, "highest_filled_state_shares": {"O": 0.95, "Si": 0.01, "Hf": 0.02, "Sn": 0.01, "Ga": 0.01}, "lowest_empty_state_shares": {"O": 0.56, "Si": 0.03, "Hf": 0.09, "Sn": 0.31, "Ga": 0.01}, "threshold_shift_V": 0.142, "largest_force_left_eV_per_angstrom": 0.105, "dopants": {"Ga": {"effective_coordination_number": 3.59, "oxygen_bond_angstrom": 1.847, "share_of_its_oxygens_on_Si": 0.62, "share_of_its_oxygens_on_Hf": 0.5}, "Sn": {"effective_coordination_number": 5.46, "oxygen_bond_angstrom": 2.059, "share_of_its_oxygens_on_Si": 0.2, "share_of_its_oxygens_on_Hf": 0.83}}, "Si_O_Si_bridges": 42, "oxygens_on_one_Si": 12, "O_O_bonds": 0}, "structure_from_the_learned_potentials": {"cell_angstrom": [10.5, 10.5, 29.0], "elements": "O Si O Si O O O Si Si Si Si O O O O O O O Si O O O O O O O O Si Si O O O Si Si Si Si O O O O O Si O Si Si O O Si O O O Si Si Si O O Si O O O O O O O O O O Si Si O O Si O O O Hf Hf O O O O Hf Hf O O Hf O O O Hf Hf O Hf O O O O O O Hf Hf Hf O Hf Hf O O O O O O O O O Hf Hf Hf O O O O Hf Hf O O O Hf O O Hf O Hf Hf O Hf O O O O Hf O O O O O Sn Ga O O O Sn O Sn O Sn O O O O Sn Ga O O O O Sn O", "tags": "00011100100010000111001100100010110000110000111000011111110011111011111012211122112222122111112111222211121111111112222122222211112121212212222211111111111111111111111", "positions_angstrom": [[5.39, 8.342, 5.694], [2.246, 3.444, 5.778], [2.34, 6.485, 7.762], [3.587, 8.727, 10.981], [9.093, 5.257, 10.513], [3.335, 7.101, 15.448], [1.194, 2.421, 5.06], [0.856, 8.887, 6.276], [7.682, 4.717, 9.967], [4.861, 2.137, 6.392], [2.404, 6.354, 6.132], [0.125, 1.775, 7.385], [9.632, 9.589, 10.175], [1.341, 10.381, 5.838], [5.27, 7.155, 8.009], [6.27, 3.005, 6.404], [5.158, 4.375, 8.252], [3.326, 3.956, 9.919], [2.082, 1.067, 10.899], [5.262, 1.85, 15.071], [3.773, 2.955, 5.485], [7.704, 4.504, 8.288], [8.918, 10.336, 12.55], [3.257, 4.68, 12.656], [3.962, 6.274, 5.764], [1.108, 8.76, 7.874], [3.865, 8.08, 12.451], [6.443, 4.4, 7.257], [5.823, 9.786, 6.307], [7.312, 9.922, 5.718], [5.089, 8.398, 10.27], [1.628, 7.661, 5.538], [7.004, 6.254, 15.25], [6.75, 1.857, 10.745], [0.986, 2.712, 8.365], [5.941, 8.342, 8.865], [6.418, 5.698, 6.265], [5.719, 9.681, 7.936], [3.163, 10.318, 10.917], [8.618, 6.262, 14.895], [4.353, 1.982, 7.943], [0.433, 1.247, 5.882], [5.031, 0.62, 5.834], [8.786, 10.09, 6.271], [10.192, 9.876, 11.671], [2.531, 7.973, 9.992], [4.743, 9.678, 14.976], [1.553, 7.498, 8.775], [9.752, 8.802, 6.008], [9.444, 0.815, 5.419], [1.853, 4.984, 5.442], [2.614, 3.924, 11.397], [0.118, 5.129, 10.055], [5.801, 0.353, 15.342], [0.716, 0.602, 11.596], [2.582, 2.338, 11.757], [7.347, 10.451, 12.908], [5.289, 2.317, 10.232], [0.121, 3.906, 9.012], [8.699, 10.322, 7.886], [7.482, 8.437, 9.346], [6.543, 5.773, 10.567], [3.926, 4.318, 15.629], [0.4, 6.592, 9.423], [1.703, 1.685, 9.424], [2.088, 3.343, 7.376], [1.162, 4.697, 11.213], [8.295, 9.895, 9.36], [4.481, 3.154, 9.098], [7.601, 3.221, 10.594], [7.387, 0.608, 9.914], [5.295, 6.881, 6.407], [0.992, 9.466, 18.344], [7.739, 0.561, 23.936], [7.411, 9.311, 22.123], [2.686, 7.203, 17.357], [1.982, 0.76, 18.584], [8.418, 2.164, 18.194], [10.18, 0.566, 23.885], [4.882, 9.317, 21.926], [1.444, 4.554, 16.586], [2.465, 4.712, 14.485], [1.048, 4.061, 22.411], [2.488, 4.06, 23.938], [4.929, 7.566, 23.884], [8.885, 5.811, 23.511], [6.113, 3.898, 20.331], [7.739, 4.061, 23.94], [2.162, 2.311, 22.124], [4.759, 2.394, 19.632], [7.75, 4.092, 17.852], [0.868, 0.731, 20.245], [7.425, 0.408, 18.464], [6.499, 9.183, 12.352], [2.489, 0.56, 23.937], [0.745, 7.542, 16.549], [6.672, 5.75, 18.598], [3.607, 4.039, 20.115], [7.411, 2.312, 22.124], [3.633, 5.81, 23.512], [3.634, 9.309, 23.511], [6.298, 4.062, 22.413], [8.92, 4.202, 19.593], [10.153, 5.947, 19.783], [4.833, 9.313, 19.756], [2.161, 9.311, 22.123], [3.61, 8.623, 18.338], [3.725, 5.722, 18.249], [6.293, 0.368, 16.89], [7.187, 0.09, 14.499], [8.896, 0.455, 19.998], [0.854, 4.093, 20.28], [9.377, 3.81, 16.333], [8.809, 7.608, 19.755], [2.182, 4.196, 18.687], [1.048, 0.561, 22.412], [8.885, 2.312, 23.513], [10.18, 4.066, 23.882], [10.134, 2.318, 21.927], [3.593, 0.51, 19.749], [7.74, 7.561, 23.937], [1.049, 7.561, 22.409], [8.884, 9.311, 23.512], [2.489, 7.56, 23.936], [10.133, 9.32, 21.926], [10.132, 5.82, 21.926], [10.084, 9.259, 19.821], [1.222, 6.021, 18.554], [6.084, 0.721, 20.039], [9.965, 7.413, 13.498], [2.161, 5.81, 22.123], [10.425, 9.389, 16.476], [6.298, 7.561, 22.412], [3.22, 2.415, 18.151], [6.298, 0.56, 22.411], [0.686, 5.946, 14.316], [7.411, 5.81, 22.125], [10.18, 7.566, 23.882], [0.744, 7.648, 20.402], [3.634, 2.31, 23.513], [4.884, 2.317, 21.929], [4.929, 4.065, 23.884], [4.93, 0.563, 23.884], [4.882, 5.82, 21.928], [9.69, 8.871, 14.776], [7.565, 7.494, 18.137], [4.406, 8.052, 14.266], [0.906, 0.693, 16.431], [6.743, 4.748, 15.909], [6.546, 9.066, 18.778], [9.795, 2.352, 19.842], [0.455, 8.584, 12.249], [10.246, 5.717, 16.133], [5.476, 7.47, 20.342], [0.536, 2.66, 16.163], [1.391, 3.031, 14.453], [9.054, 6.018, 17.744], [5.877, 3.082, 17.882], [6.73, 1.322, 12.261], [6.616, 7.268, 11.926], [5.318, 3.335, 16.078], [8.882, 9.388, 17.766], [6.753, 7.436, 16.327], [6.023, 6.757, 13.939], [8.496, 7.148, 12.312], [5.044, 5.576, 19.81], [0.715, 2.498, 18.286]]}, "structure_after_r2SCAN": {"cell_angstrom": [10.5, 10.5, 29.0], "elements": "O Si O Si O O O Si Si Si Si O O O O O O O Si O O O O O O O O Si Si O O O Si Si Si Si O O O O O Si O Si Si O O Si O O O Si Si Si O O Si O O O O O O O O O O Si Si O O Si O O O Hf Hf O O O O Hf Hf O O Hf O O O Hf Hf O Hf O O O O O O Hf Hf Hf O Hf Hf O O O O O O O O O Hf Hf Hf O O O O Hf Hf O O O Hf O O Hf O Hf Hf O Hf O O O O Hf O O O O O Sn Ga O O O Sn O Sn O Sn O O O O Sn Ga O O O O Sn O", "tags": "00011100100010000111001100100010110000110000111000011111110011111011111012211122112222122111112111222211121111111112222122222211112121212212222211111111111111111111111", "positions_angstrom": [[5.39, 8.342, 5.694], [2.246, 3.444, 5.778], [2.34, 6.485, 7.762], [3.552, 8.759, 10.958], [9.086, 5.253, 10.516], [3.164, 7.13, 15.325], [1.194, 2.421, 5.06], [0.856, 8.887, 6.276], [7.668, 4.739, 9.959], [4.861, 2.137, 6.392], [2.404, 6.354, 6.132], [0.125, 1.775, 7.385], [9.599, 9.705, 10.204], [1.341, 10.381, 5.838], [5.27, 7.155, 8.009], [6.27, 3.005, 6.404], [5.158, 4.375, 8.252], [3.286, 3.982, 9.869], [2.081, 1.107, 10.903], [5.093, 1.898, 14.922], [3.773, 2.955, 5.485], [7.704, 4.504, 8.288], [8.882, 10.502, 12.566], [3.267, 4.746, 12.595], [3.962, 6.274, 5.764], [1.108, 8.76, 7.874], [3.79, 8.122, 12.419], [6.443, 4.4, 7.257], [5.823, 9.786, 6.307], [7.312, 9.922, 5.718], [5.081, 8.392, 10.278], [1.628, 7.661, 5.538], [6.883, 6.283, 15.098], [6.705, 1.899, 10.737], [0.986, 2.712, 8.365], [5.941, 8.342, 8.865], [6.418, 5.698, 6.265], [5.719, 9.681, 7.936], [3.14, 10.343, 10.881], [8.486, 6.278, 14.724], [4.353, 1.982, 7.943], [0.433, 1.247, 5.882], [5.031, 0.62, 5.834], [8.786, 10.09, 6.271], [10.152, 10.001, 11.697], [2.528, 7.981, 9.975], [4.611, 9.719, 14.882], [1.553, 7.498, 8.775], [9.752, 8.802, 6.008], [9.444, 0.815, 5.419], [1.853, 4.984, 5.442], [2.615, 3.954, 11.362], [0.107, 5.131, 10.049], [5.64, 0.415, 15.253], [0.716, 0.694, 11.634], [2.625, 2.373, 11.737], [7.297, 10.523, 12.902], [5.244, 2.354, 10.236], [0.121, 3.906, 9.012], [8.699, 10.322, 7.886], [7.469, 8.472, 9.375], [6.53, 5.807, 10.517], [3.794, 4.406, 15.557], [0.395, 6.598, 9.425], [1.697, 1.694, 9.425], [2.088, 3.343, 7.376], [1.149, 4.701, 11.207], [8.266, 9.948, 9.366], [4.454, 3.166, 9.08], [7.571, 3.249, 10.592], [7.336, 0.655, 9.892], [5.295, 6.881, 6.407], [0.815, 9.542, 18.166], [7.539, 0.621, 23.769], [7.211, 9.371, 21.955], [2.489, 7.282, 17.227], [1.836, 0.812, 18.405], [8.264, 2.212, 18.031], [9.98, 0.626, 23.718], [4.682, 9.377, 21.759], [1.3, 4.63, 16.437], [2.373, 4.826, 14.374], [0.848, 4.121, 22.244], [2.288, 4.12, 23.771], [4.729, 7.625, 23.717], [8.684, 5.871, 23.344], [5.938, 3.963, 20.165], [7.539, 4.121, 23.773], [1.961, 2.371, 21.956], [4.592, 2.456, 19.454], [7.599, 4.143, 17.686], [0.703, 0.811, 20.061], [7.262, 0.461, 18.335], [6.491, 9.246, 12.33], [2.289, 0.62, 23.77], [0.559, 7.613, 16.402], [6.502, 5.809, 18.442], [3.438, 4.1, 19.939], [7.211, 2.372, 21.957], [3.433, 5.87, 23.345], [3.434, 9.369, 23.344], [6.098, 4.122, 22.246], [8.755, 4.244, 19.434], [9.96, 6.004, 19.621], [4.652, 9.382, 19.588], [1.961, 9.371, 21.956], [3.42, 8.725, 18.157], [3.532, 5.819, 18.121], [6.038, 0.46, 16.823], [7.076, 0.162, 14.491], [8.734, 0.515, 19.854], [0.673, 4.126, 20.11], [9.244, 3.864, 16.174], [8.634, 7.663, 19.587], [2.014, 4.258, 18.526], [0.847, 0.621, 22.245], [8.685, 2.371, 23.346], [9.98, 4.126, 23.714], [9.934, 2.378, 21.76], [3.419, 0.585, 19.589], [7.539, 7.621, 23.77], [0.848, 7.621, 22.242], [8.684, 9.371, 23.345], [2.288, 7.619, 23.768], [9.932, 9.38, 21.759], [9.932, 5.88, 21.759], [9.915, 9.308, 19.65], [1.024, 6.066, 18.402], [5.908, 0.774, 19.885], [9.855, 7.457, 13.384], [1.961, 5.869, 21.956], [10.233, 9.47, 16.315], [6.098, 7.621, 22.244], [3.064, 2.482, 17.975], [6.098, 0.62, 22.244], [0.568, 5.998, 14.184], [7.211, 5.87, 21.958], [9.98, 7.626, 23.715], [0.571, 7.714, 20.226], [3.434, 2.37, 23.346], [4.683, 2.377, 21.762], [4.729, 4.125, 23.717], [4.729, 0.622, 23.716], [4.682, 5.88, 21.761], [9.46, 8.88, 14.67], [7.388, 7.548, 17.975], [4.304, 8.078, 14.211], [0.706, 0.767, 16.226], [6.611, 4.788, 15.757], [6.375, 9.111, 18.632], [9.651, 2.404, 19.667], [0.4, 8.693, 12.257], [10.098, 5.774, 15.986], [5.26, 7.53, 20.168], [0.398, 2.734, 15.977], [1.305, 3.131, 14.305], [8.879, 6.065, 17.58], [5.728, 3.148, 17.727], [6.662, 1.378, 12.251], [6.541, 7.339, 11.834], [5.168, 3.38, 15.93], [8.704, 9.447, 17.624], [6.624, 7.483, 16.155], [5.906, 6.784, 13.798], [8.432, 7.264, 12.141], [4.874, 5.632, 19.644], [0.567, 2.556, 18.101]]}, "run_times": ["melt and quench of 2 cells with the learned potential PET-MAD, 64 runs (167 atoms): 2,105 to 6,058 s each on 4 vCPUs (AMD EPYC, Intel Xeon).", "r²SCAN relaxation, 128 runs (167 atoms): 113 to 1,350 s each on 16 vCPUs (AMD EPYC, Intel Xeon).", "HSE06 single point, 4 runs (167 atoms): 551 to 1,048 s each on 16 vCPUs (Intel Xeon)."]}